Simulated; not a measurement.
{"formula": "Mg5VO6", "space_group": "C2/m", "property": "Bader charges", "method": {"name": "r²SCAN+U (U = 1 eV on V), with Bader's analysis of the density", "program": "our DFT code", "known_error": "In our tests on over 100 crystals, our DFT code's and VASP's mean charges of an element differed by 0.01 e in the median, and by about 0.3 e at most, in perchlorates, where our DFT code's match a calculation with all the electrons."}, "notes": ["A Bader charge is not an oxidation state: in a salt it's usually smaller, and in an alloy it also counts how the atoms share the space.", "Our own script averages the atoms' charges, and gives any maximum of the density on a bond between two like atoms of a non-metal or metalloid to those atoms.", "The remaining notes are on the crystal's structure and ground state.", "In our tests on oxides, the gap in r²SCAN with a U missed measured ones by 0.5 eV on average, and was about as often too wide as too narrow.", "r²SCAN+U can choose the wrong magnetic order, or give one to a crystal that really has none."], "caution": "The crystal's structure or ground state is in some doubt; see the notes after the results.", "values": {"mean_charges_e": {"Mg": 1.75, "V": 1.44, "O": -1.69}, "mean_basin_volumes_Å3": {"Mg": 4.5, "V": 9.5, "O": 13.6}}, "structure": {"cell": {"a": 5.18, "b": 8.975, "c": 5.178, "beta": 109.46}, "sites": [["Mg", "2a", 0, 0, 0], ["Mg", "4g", 0, 0.3336, 0], ["Mg", "4h", 0, 0.1669, 0.5], ["V", "2d", 0, 0.5, 0.5], ["O", "4i", 0.2454, 0, 0.755], ["O", "8j", 0.2457, 0.1698, 0.2471]], "relaxed_in": "r²SCAN+U (U = 1 eV on V)", "starting_structure": "a calculated one from the Alexandria database"}, "ground_state": {"method": "r²SCAN+U", "program": "our DFT code", "energy_above_hull_meV_per_atom": 10, "magnetic_order": "antiferromagnetic"}, "notes_on_the_results": {"notes": ["The remaining notes are on the crystal's structure and ground state.", "The lowest calculated mixture of competing phases rests on the fitted energy of V, with which that metal's compounds are usually off by 0.1 eV for each of its atoms, and seldom by over 0.3. Alloys and other metal-rich compounds of V are left out in r²SCAN+U, and one of them might lower the mixture."]}, "run_times": {"this_property": ["Our DFT code, r²SCAN+U single point with Bader charges (24 atoms, 216 k-points, spin-polarised): 25 s on 16 vCPUs (AMD EPYC)."]}}